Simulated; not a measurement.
{"formula": "CsLiTeBr6", "space_group": "P312", "property": "spin–orbit splittings at the band edges", "method": {"name": "r²SCAN with spin–orbit coupling", "program": "dft", "known_error": "In our tests on 11 semiconductors with no atom heavier than tellurium, r²SCAN's split-off energies were typically 5% under the measured ones (in Carrier and Wei, arXiv:cond-mat/0403409), while its gaps are usually too narrow, and its spin splittings have had only one test against measurement (Sakano et al., arXiv:1205.3005)."}, "notes": ["The bands, and so the gap, were made self-consistent with spin–orbit coupling, with no atom moved.", "Coordinates of k are in the reciprocal axes of the conventional cell.", "The remaining notes are on the crystal's structure and ground state.", "The gap of a halide in r²SCAN+rVV10 is typically 25 to 35% too narrow, by our tests.", "With spin–orbit coupling a gap in r²SCAN+rVV10 is usually too narrow, so it needn't be nearer the real one than the gap without."], "structure": {"cell": {"a": 6.945, "c": 8.165}, "sites": [["Cs", "1a", 0, 0, 0], ["Li", "1d", "1/3", "2/3", 0.5], ["Te", "1f", "2/3", "1/3", 0.5], ["Br", "6l", 0.3626, -0.0011, 0.6916]], "relaxed_in": "r²SCAN+rVV10", "starting_structure": "a calculated one from the Alexandria database"}, "values": {"r²SCAN_gap_without_the_coupling_eV": 2.87, "r²SCAN_gap_with_the_coupling_eV": 2.5, "valence_top_at": "near k = (0.17, 0.17, 0.5)", "conduction_bottom_at": "near k = (0.33, 0.33, 0.33)", "valence_spin_splitting_meV": 71, "conduction_spin_splitting_meV": 240}, "ground_state": {"method": "r²SCAN+rVV10", "program": "dft", "energy_above_hull_meV_per_atom": 72, "magnetic_order": "none"}, "notes_on_the_results": {"notes": ["Without the coupling, neither edge is a threefold level that lies clear of the other bands, so no split-off energy is given.", "Spins at the valence edge: the band's two branches lie 71 meV apart. The edge is a valley away from the k-points at which time reversal makes them meet, so it has no linear coefficient. Of such points the band comes nearest to the edge at M, 57 meV lower, near which its branches part by 2αk, with α of 0.22 eV Å roughly along [0 1 0], 0.16 along [2 1 0], and 0.06 at right angles to both.", "Spins at the conduction edge: the band's two branches lie 235 meV apart, with their spins along [0 0 1]. The edge is a valley away from the k-points at which time reversal makes them meet, so it has no linear coefficient. Of such points the band comes nearest to the edge at A, 97 meV higher, near which its branches part by 2αk, with α of 0.27 eV Å across [0 0 1] and 0.06 along it."]}, "run_times": {"this_property": ["r²SCAN single point, 2 runs (9 atoms): 13 s (48 k-points) and 20 s (150 k-points) on 4 vCPUs (Intel Xeon).", "r²SCAN single point with band energies, 3 runs (9 atoms, 48 k-points): from 14 s (bands at 6 k-points) to 29 s (bands at 30 k-points) on 4 vCPUs (Intel Xeon), summing to 67 s.", "r²SCAN+SOC single point with band energies (9 atoms, 48 k-points, with a search for the band edges over many further k-points): 33 s on 16 vCPUs (Intel Xeon).", "Together these used 15 vCPU-minutes."]}}